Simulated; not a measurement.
{"formula": "Fe5Co3", "space_group": "Im-3m", "property": "Raman spectrum", "method": {"name": "harmonic modes at Γ, from force constants by displacements in r²SCAN", "program": "The DFT code, with our own scripts for the modes and their symmetries", "known_error": "In our tests on 8 metals, half of 23 measured Raman lines were met within 2.1%, but three were 13 to 15% off."}, "notes": ["Scattering by magnons is left out.", "The k-points can move a metal's low modes far: in our tests a denser mesh raised one by half in one metal, and made a large imaginary one real in another.", "The remaining notes are on the crystal's structure and ground state.", "r²SCAN can give a metal moments that are too large, or that the real one lacks, and can choose the wrong order."], "values": {"lines_allowed_by_symmetry": 0, "strongest_line_cm-1": null, "strongest_line_percent_of_area": null, "strongest_line_efficiency_1e-9_per_cm_per_sr": 0, "total_efficiency_1e-9_per_cm_per_sr": 0, "lines": [], "optical_modes_by_where_symmetry_allows_them": {"infrared": "4T1u", "neither Raman nor infrared": "A2u + Eu + 2T2u"}}, "structure": {"cell": {"a": 5.672}, "sites": [["Fe", "2a", 0, 0, 0], ["Fe", "8c", 0.25, 0.25, 0.25], ["Co", "6b", 0, 0.5, 0.5]], "relaxed_in": "r²SCAN", "starting_structure": "a calculated one from the Materials Project"}, "ground_state": {"method": "r²SCAN", "program": "dft", "energy_above_hull_meV_per_atom": 0, "magnetic_order": "ferromagnetic"}, "notes_on_the_results": {"notes": ["There is no first-order Raman line. Weaker scattering by pairs of phonons isn't calculated.", "A separate calculation of its harmonic spectrum, by frozen waves, found no imaginary mode at its own wavevectors."]}, "run_times": {"this_property": ["r²SCAN finite-difference Γ-point phonons with their ground state (8 atoms, 10×10×10 k-mesh, spin-polarised): 3.6 min on 16 vCPUs (Intel Xeon)."]}}